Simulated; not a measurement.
{"formula": "MnAl", "space_group": "I4_1/amd", "property": "magnetic moments under pressure", "method": {"name": "r²SCAN, from cells of slightly less and more volume with the shape and atoms relaxed, at 0 K", "program": "dft", "known_error": "In our tests of r²SCAN on three strongly magnetic metals, the net moment's fall with pressure was within 12% of the measured one in two of them, but three times too small in YFe₂, and in 29 crystals whose d ln m/d ln V was 1 or more, another meta-GGA found no magnetic order in half, and typically differed by a factor of two in the rest."}, "notes": ["r²SCAN can give V, Cr or Mn moments that are too large, or that the real metal lacks, and may then make it far too soft. In one test, on ten metals in which a third or more of the atoms were of those elements and had at least 1 μB, three bulk moduli were 24 to 43% below the measured ones, and the rest within 18%.", "The remaining notes are on the crystal's structure and ground state.", "r²SCAN can give a metal moments that are too large, or that the real one lacks, and can choose the wrong order.", "r²SCAN's large moments on Mn made several metals' volumes over 5% too large in our tests."], "caution": "Some of these results are doubtful; see the notes after them.", "structure": {"origin_choice": 2, "cell": {"a": 3.673, "c": 8.257}, "sites": [["Mn", "4a", 0, 0.75, 0.125], ["Al", "4b", 0, 0.25, 0.375]], "relaxed_in": "r²SCAN", "starting_structure": "a calculated one from the Alexandria database"}, "values": {"log_moment_slope_with_log_volume": 0.79, "hydrostatic_bulk_modulus_GPa": 111}, "ground_state": {"method": "r²SCAN", "program": "dft", "energy_above_hull_meV_per_atom": 37, "magnetic_order": "ferromagnetic"}, "notes_on_the_results": {"notes": ["With 2% less and more volume (steps of 0.02 in ln V), and the shape and atoms relaxed, in the same magnetic order, the pressure changes by +2.34 and −2.09 GPa, which is a bulk modulus of 111 GPa. Each 1% of volume changes a by 0.34% and c by 0.31%.", "The integral of the spin density's size, which is 1.76 μB per atom, changes by −1.54% when squeezed and by +1.62% when stretched, so d ln m/d ln V is 0.79. The net moment changes by −0.029 and +0.033 μB per formula unit.", "In this method a strain lowers the structure's energy, so it is mechanically unstable, and these results are for it with its symmetry kept.", "The remaining notes are on the crystal's structure and ground state.", "The crystal lies 37 meV per atom above another structure of this formula, one from the Materials Project in space group P4/mmm."]}, "run_times": {"this_property": ["r²SCAN relaxation in a fixed cell, 5 runs (4 atoms, 3,888 k-points, spin-polarised, 1 step): 12 to 21 s each on 16 vCPUs (Intel Xeon), summing to 76 s."]}}